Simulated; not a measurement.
{"formula": "WMoSeS3", "space_group": "P3m1", "property": "electric field gradients and quadrupole couplings", "method": {"name": "r²SCAN+rVV10", "program": "dft", "known_error": "In our tests on 74 crystals, 83 quadrupole couplings of various elements lay typically 10% from the measured ones, and within 25% four times in five, though small ones can be far off."}, "notes": ["The gradients are for atoms at rest. Vzz is the tensor's principal value of largest size. A coupling is the size of eQVzz/h, for the isotope's tabulated quadrupole moment Q (Stone, IAEA, INDC(NDS)-0833, 2021). A site's number counts its element's sites in the structure's order.", "Spin–orbit coupling is left out, which can move the gradients at and beside W. In our tests it moved some heavy elements' by next to nothing, and Bi's in Bi₂Se₃ by over half.", "We haven't compared a gradient at W1 and W2 with measurement, so the known error doesn't cover it.", "The remaining notes are on the crystal's structure and ground state.", "With spin–orbit coupling a gap in r²SCAN+rVV10 is usually too narrow, so it needn't be nearer the real one than the gap without."], "caution": "The crystal's structure or ground state is in some doubt; see the notes after the results.", "values": {"sites": {"W1": {"Vzz_1e21_V_per_m2": -18.4, "asymmetry": 0.0}, "W2": {"Vzz_1e21_V_per_m2": -13.6, "asymmetry": 0.0}, "Mo1": {"Vzz_1e21_V_per_m2": -8.15, "asymmetry": 0.0, "isotope": "95Mo", "quadrupole_coupling_size_MHz": 4.33, "highest_NQR_line_MHz": 1.3}, "Mo2": {"Vzz_1e21_V_per_m2": -8.16, "asymmetry": 0.0, "isotope": "95Mo", "quadrupole_coupling_size_MHz": 4.34, "highest_NQR_line_MHz": 1.3}, "Se1": {"Vzz_1e21_V_per_m2": -6.83, "asymmetry": 0.0}, "Se2": {"Vzz_1e21_V_per_m2": -6.74, "asymmetry": 0.0}, "S1": {"Vzz_1e21_V_per_m2": -5.67, "asymmetry": 0.0, "Vzz_axis": "along c", "isotope": "33S", "quadrupole_coupling_size_MHz": 9.51, "highest_NQR_line_MHz": 4.76}, "S2": {"Vzz_1e21_V_per_m2": -5.7, "asymmetry": 0.0, "Vzz_axis": "along c", "isotope": "33S", "quadrupole_coupling_size_MHz": 9.56, "highest_NQR_line_MHz": 4.78}, "S3": {"Vzz_1e21_V_per_m2": -4.96, "asymmetry": 0.0, "Vzz_axis": "along c", "isotope": "33S", "quadrupole_coupling_size_MHz": 8.32, "highest_NQR_line_MHz": 4.16}, "S4": {"Vzz_1e21_V_per_m2": -5.61, "asymmetry": 0.0, "Vzz_axis": "along c", "isotope": "33S", "quadrupole_coupling_size_MHz": 9.42, "highest_NQR_line_MHz": 4.71}, "S5": {"Vzz_1e21_V_per_m2": -5.67, "asymmetry": 0.0, "Vzz_axis": "along c", "isotope": "33S", "quadrupole_coupling_size_MHz": 9.51, "highest_NQR_line_MHz": 4.75}, "S6": {"Vzz_1e21_V_per_m2": -5.0, "asymmetry": 0.0, "Vzz_axis": "along c", "isotope": "33S", "quadrupole_coupling_size_MHz": 8.39, "highest_NQR_line_MHz": 4.2}}}, "structure": {"cell": {"a": 3.203, "c": 25.254}, "sites": [["W", "1a", 0, 0, 0], ["W", "1b", "1/3", "2/3", 0.2549], ["Mo", "1a", 0, 0, 0.5091], ["Mo", "1b", "1/3", "2/3", 0.7543], ["Se", "1a", 0, 0, 0.1876], ["Se", "1a", 0, 0, 0.3223], ["S", "1a", 0, 0, 0.693], ["S", "1a", 0, 0, 0.8155], ["S", "1b", "1/3", "2/3", 0.0614], ["S", "1b", "1/3", "2/3", 0.4478], ["S", "1b", "1/3", "2/3", 0.5703], ["S", "1b", "1/3", "2/3", 0.9386]], "relaxed_in": "r²SCAN+rVV10", "starting_structure": "a calculated one from the Alexandria database"}, "ground_state": {"method": "r²SCAN+rVV10", "program": "dft", "energy_above_hull_meV_per_atom": 26, "magnetic_order": "none"}, "notes_on_the_results": {"notes": ["By Löwdin's projections, S1's p orbital along the axis of Vzz holds 1.55 electrons, and the two across it 1.39 each on average; S2's p orbital along the axis of Vzz holds 1.55 electrons, and the two across it 1.39 each on average; S5's p orbital along the axis of Vzz holds 1.55 electrons, and the two across it 1.39 each on average. These counts move charge from anions to cations, so they compare only between sites with like neighbours, and to about 0.03 electron. In our tests an imbalance of under 0.2 electron followed the gradient poorly.", "The remaining notes are on the crystal's structure and ground state.", "The crystal's relaxation moved far from the starting structure.", "At its size, the gap in r²SCAN+rVV10 is typically 20 to 40% too narrow, by our tests, and can be under half the real one."]}, "run_times": {"this_property": ["r²SCAN+rVV10 single point with electric field gradients (12 atoms, 225 k-points): 33 s on 4 vCPUs (AMD EPYC).", "r²SCAN+rVV10 single point (12 atoms, 225 k-points): 43 s on 4 vCPUs (AMD EPYC).", "Together these used 5.1 vCPU-minutes."]}}